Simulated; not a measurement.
{"material": "Al(001) on VSi-ended V₃Si(001) (A15 structure)", "family": "metal films on ceramics with which they would react", "design": {"metal": "Al(001)", "substrate": "V3Si(001):VSi"}, "interface": "Al(001) on VSi-ended V₃Si(001) (A15 structure)", "metal_structure": "fcc", "model": "A clean film on a clean face, at 0 K. It is strained to a common cell with at least six of its atoms to a layer, and never to a smaller one or a multiple of that, even where the two lattices match, so it usually meets the face at many different sites. The work of adhesion is the work to part them, or twice the metal's surface energy if that is less. The contact angle follows from it by the Young–Dupré equation.", "method": "r²SCAN+rVV10 with PAW at 450 eV, in the DFT code. The learned potential PET-MAD searched for the face's reconstruction and the film's placing, and DFT relaxed the lowest that it found, with the ceramic's lower half held and the film's outer layers rigid. There is no dipole correction. Each material's crystal and surface energy, and an insulator's band edges, were calculated once beforehand, and aren't among this design's timed runs.", "check_against_measurements": {"summary": "This method failed its check. On 45 pairs that would react, changes in the work of adhesion were 1.3 J/m² from those of liquid drops, mostly read at second hand, where 0.45 was allowed and predicting none gives 0.94. Under half of the large changes had the right sign. The drops' works were divided by 0.78, for temperature. A real drop lies on the products of its reaction, while this film lies on the unreacted crystal. The angle was not scored, and the height and any barrier are unchecked.", "properties": {}}, "warnings": ["This face's ending names its highest atoms, or an ionic crystal's highest cation, which needn't make up its whole outer plane."], "caution": "Some of these results are doubtful; see the notes after them.", "work_of_adhesion_J_per_m2": 2.39, "work_to_part_J_per_m2": 3.15, "work_to_part_before_sides_relax_J_per_m2": 3.81, "work_to_part_by_PET_MAD_J_per_m2": 2.79, "given_back_as_sides_relax_J_per_m2": {"film": 0.49, "ceramic": 0.17}, "contact_angle_degrees": 0, "metal_surface_energy_J_per_m2": 1.2, "ceramic_surface_energy_mean_of_both_faces_J_per_m2": 2.97, "first_layer_above_highest_ceramic_atom_angstrom": 1.95, "first_layer_to_nearest_ceramic_atom": {"Al–V": {"least_angstrom": 2.53, "mean_angstrom": 2.63, "film_atoms": 13, "film_atoms_near_the_least": 13, "near_means_within_angstrom": 0.35}, "Al–Si": {"least_angstrom": 2.52, "mean_angstrom": 3.04, "film_atoms": 13, "film_atoms_near_the_least": 6, "near_means_within_angstrom": 0.35}}, "in_the_top_angstrom_of_a_cell_of_the_bare_face": "1 Si and 3 V", "area_angstrom2": 109.0, "film_principal_strains": [0.0263, 0.0263], "angle_as_laid_between_film_shortest_in_plane_bond_and_face_shortest_repeat_degrees": 29.7, "k_mesh": [3, 3, 1], "crystals": ["V₃Si is indexed in Pm-3n, with a = 4.668 Å, as DFT relaxed it. It started from the Crystallography Open Database's entry 2300555, which PET-MAD relaxed first."], "structure_relaxed_by_PET_MAD": {"cell_angstrom": [[4.668, 9.337, 0.0], [-9.337, 4.668, 0.0], [0.0, 0.0, 27.332]], "elements": ["V", "V", "V", "V", "V", "V", "V", "V", "V", "V", "Si", "Si", "Si", "Si", "Si", "V", "V", "V", "V", "V", "V", "V", "V", "V", "V", "V", "V", "V", "V", "V", "Si", "Si", "Si", "Si", "Si", "V", "V", "V", "V", "V", "V", "V", "V", "V", "V", "V", "V", "V", "V", "V", "Si", "Si", "Si", "Si", "Si", "V", "V", "V", "V", "V", "V", "V", "V", "V", "V", "V", "V", "V", "V", "V", "Si", "Si", "Si", "Si", "Si", "V", "V", "V", "V", "V", "Al", "Al", "Al", "Al", "Al", "Al", "Al", "Al", "Al", "Al", "Al", "Al", "Al", "Al", "Al", "Al", "Al", "Al", "Al", "Al", "Al", "Al", "Al", "Al", "Al", "Al", "Al", "Al", "Al", "Al", "Al", "Al", "Al", "Al", "Al", "Al", "Al", "Al", "Al", "Al", "Al", "Al", "Al", "Al", "Al", "Al", "Al", "Al", "Al", "Al", "Al", "Al"], "positions_angstrom": [[2.409, 10.451, 13.58], [-2.323, 5.85, 13.682], [-2.385, 10.467, 13.513], [-7.013, 5.886, 13.619], [2.337, 5.833, 13.465], [-2.312, 3.51, 13.625], [-2.343, 8.148, 13.647], [-7.016, 3.493, 13.513], [-6.996, 8.175, 13.652], [2.382, 8.12, 13.598], [-4.717, 4.674, 13.451], [-4.686, 9.349, 13.504], [4.702, 9.306, 13.501], [0.022, 4.675, 13.451], [0.012, 9.333, 13.553], [0.001, 11.656, 12.58], [-4.681, 7.018, 12.487], [-4.663, 11.663, 12.438], [0.014, 2.323, 12.485], [-0.001, 7.015, 12.432], [-3.491, 4.663, 11.26], [-3.492, 9.327, 11.249], [-8.152, 4.674, 11.235], [1.183, 4.669, 11.216], [1.172, 9.342, 11.261], [-1.178, 4.666, 11.251], [-1.164, 9.324, 11.262], [-5.848, 4.675, 11.227], [-5.841, 9.336, 11.231], [3.502, 9.341, 11.256], [-2.337, 2.335, 11.303], [-2.345, 6.994, 11.304], [-2.316, 11.665, 11.254], [-7.002, 7.011, 11.296], [2.336, 7.018, 11.24], [-4.653, 2.332, 10.151], [-4.667, 7.002, 10.137], [-4.66, 11.671, 10.11], [0.002, 2.336, 10.133], [-0.012, 7.005, 10.123], [-2.334, 1.167, 8.934], [-2.334, 5.836, 8.934], [-2.334, 10.504, 8.934], [-7.003, 5.836, 8.934], [2.334, 5.836, 8.934], [-2.334, 3.501, 8.934], [-2.334, 8.17, 8.934], [-7.003, 3.501, 8.934], [-7.003, 8.17, 8.934], [2.334, 8.17, 8.934], [-4.668, 4.668, 8.934], [-4.668, 9.337, 8.934], [0.0, 0.0, 8.934], [0.0, 4.668, 8.934], [0.0, 9.337, 8.934], [-0.0, 11.671, 7.685], [-4.668, 7.002, 7.685], [-4.668, 11.671, 7.685], [-0.0, 2.334, 7.685], [-0.0, 7.002, 7.685], [-3.548, 4.669, 6.643], [-3.548, 9.337, 6.643], [-8.217, 4.669, 6.643], [1.12, 4.669, 6.643], [1.12, 9.337, 6.643], [-1.12, 4.668, 6.643], [-1.12, 9.336, 6.643], [-5.788, 4.668, 6.643], [-5.788, 9.336, 6.643], [3.548, 9.336, 6.643], [-2.334, 2.334, 6.595], [-2.334, 7.002, 6.595], [-2.334, 11.671, 6.595], [-7.002, 7.002, 6.595], [2.334, 7.002, 6.595], [0.0, 11.671, 5.5], [-4.668, 7.002, 5.5], [-4.668, 11.671, 5.5], [0.0, 2.334, 5.5], [0.0, 7.002, 5.5], [0.912, 14.09, 15.777], [-3.067, 9.48, 15.892], [-4.813, 7.15, 15.102], [-2.405, 13.69, 15.925], [-4.639, 11.674, 15.052], [-7.098, 10.064, 15.966], [-10.345, 9.167, 15.845], [-4.576, 16.161, 15.093], [-6.197, 13.969, 15.91], [-9.11, 11.669, 14.96], [-2.155, 6.958, 16.1], [-7.452, 16.306, 15.886], [-0.783, 11.503, 15.304], [-2.421, 4.821, 18.077], [-1.299, 8.796, 17.912], [-4.023, 7.383, 17.865], [-0.229, 12.668, 17.765], [-2.686, 11.389, 17.778], [-5.126, 9.94, 17.773], [-7.821, 8.372, 17.869], [-1.692, 15.265, 17.894], [-4.27, 13.738, 17.858], [-6.75, 12.255, 17.871], [-9.228, 10.93, 17.711], [-5.557, 16.286, 17.829], [-8.163, 14.78, 17.915], [0.278, 14.688, 19.838], [-3.314, 9.301, 19.838], [-5.827, 7.864, 19.838], [-2.236, 13.251, 19.838], [-4.75, 11.815, 19.838], [-7.264, 10.378, 19.838], [-9.778, 8.942, 19.838], [-3.673, 15.765, 19.838], [-6.186, 14.328, 19.838], [-8.7, 12.892, 19.838], [-1.877, 6.787, 19.838], [-7.623, 16.842, 19.838], [-0.8, 10.737, 19.838], [-2.416, 4.812, 21.832], [-1.338, 8.762, 21.832], [-3.852, 7.326, 21.832], [-0.261, 12.712, 21.832], [-2.775, 11.276, 21.832], [-5.289, 9.84, 21.832], [-7.802, 8.403, 21.832], [-1.698, 15.226, 21.832], [-4.211, 13.79, 21.832], [-6.725, 12.353, 21.832], [-9.239, 10.917, 21.832], [-5.648, 16.304, 21.832], [-8.162, 14.867, 21.832]]}, "structure_relaxed_by_DFT": {"cell_angstrom": [[4.668, 9.337, 0.0], [-9.337, 4.668, 0.0], [0.0, 0.0, 27.332]], "elements": ["V", "V", "V", "V", "V", "V", "V", "V", "V", "V", "Si", "Si", "Si", "Si", "Si", "V", "V", "V", "V", "V", "V", "V", "V", "V", "V", "V", "V", "V", "V", "V", "Si", "Si", "Si", "Si", "Si", "V", "V", "V", "V", "V", "V", "V", "V", "V", "V", "V", "V", "V", "V", "V", "Si", "Si", "Si", "Si", "Si", "V", "V", "V", "V", "V", "V", "V", "V", "V", "V", "V", "V", "V", "V", "V", "Si", "Si", "Si", "Si", "Si", "V", "V", "V", "V", "V", "Al", "Al", "Al", "Al", "Al", "Al", "Al", "Al", "Al", "Al", "Al", "Al", "Al", "Al", "Al", "Al", "Al", "Al", "Al", "Al", "Al", "Al", "Al", "Al", "Al", "Al", "Al", "Al", "Al", "Al", "Al", "Al", "Al", "Al", "Al", "Al", "Al", "Al", "Al", "Al", "Al", "Al", "Al", "Al", "Al", "Al", "Al", "Al", "Al", "Al", "Al", "Al"], "positions_angstrom": [[2.401, 10.459, 13.565], [-2.321, 5.852, 13.65], [-2.387, 10.476, 13.502], [-7.018, 5.862, 13.576], [2.335, 5.843, 13.457], [-2.321, 3.507, 13.613], [-2.353, 8.163, 13.611], [-7.022, 3.472, 13.516], [-6.998, 8.174, 13.62], [2.378, 8.121, 13.575], [-4.703, 4.688, 13.432], [-4.692, 9.356, 13.462], [4.7, 9.314, 13.459], [0.017, 4.676, 13.441], [0.016, 9.317, 13.488], [0.004, 11.654, 12.606], [-4.685, 7.022, 12.486], [-4.666, 11.671, 12.459], [0.02, 2.326, 12.481], [-0.0, 7.008, 12.439], [-3.501, 4.667, 11.254], [-3.503, 9.333, 11.239], [-8.154, 4.674, 11.231], [1.173, 4.673, 11.23], [1.166, 9.349, 11.251], [-1.172, 4.664, 11.247], [-1.159, 9.332, 11.254], [-5.843, 4.67, 11.238], [-5.841, 9.334, 11.224], [3.506, 9.344, 11.242], [-2.339, 2.336, 11.284], [-2.345, 7.0, 11.287], [-2.319, 11.667, 11.237], [-7.002, 7.011, 11.274], [2.34, 7.018, 11.227], [-4.658, 2.332, 10.135], [-4.668, 7.0, 10.119], [-4.665, 11.668, 10.096], [-0.0, 2.334, 10.116], [-0.008, 7.008, 10.118], [-2.334, 1.167, 8.934], [-2.334, 5.836, 8.934], [-2.334, 10.504, 8.934], [-7.003, 5.836, 8.934], [2.334, 5.836, 8.934], [-2.334, 3.501, 8.934], [-2.334, 8.17, 8.934], [-7.003, 3.501, 8.934], [-7.003, 8.17, 8.934], [2.334, 8.17, 8.934], [-4.668, 4.668, 8.934], [-4.668, 9.337, 8.934], [0.0, 0.0, 8.934], [0.0, 4.668, 8.934], [0.0, 9.337, 8.934], [-0.0, 11.671, 7.685], [-4.668, 7.002, 7.685], [-4.668, 11.671, 7.685], [-0.0, 2.334, 7.685], [-0.0, 7.002, 7.685], [-3.548, 4.669, 6.643], [-3.548, 9.337, 6.643], [-8.217, 4.669, 6.643], [1.12, 4.669, 6.643], [1.12, 9.337, 6.643], [-1.12, 4.668, 6.643], [-1.12, 9.336, 6.643], [-5.788, 4.668, 6.643], [-5.788, 9.336, 6.643], [3.548, 9.336, 6.643], [-2.334, 2.334, 6.595], [-2.334, 7.002, 6.595], [-2.334, 11.671, 6.595], [-7.002, 7.002, 6.595], [2.334, 7.002, 6.595], [0.0, 11.671, 5.5], [-4.668, 7.002, 5.5], [-4.668, 11.671, 5.5], [0.0, 2.334, 5.5], [0.0, 7.002, 5.5], [0.904, 14.129, 15.769], [-3.087, 9.474, 15.885], [-4.862, 7.159, 15.094], [-2.433, 13.68, 15.91], [-4.647, 11.681, 15.09], [-7.083, 10.097, 15.948], [-10.327, 9.15, 15.841], [-4.527, 16.158, 15.081], [-6.236, 13.986, 15.903], [-9.095, 11.709, 14.974], [-2.143, 6.96, 16.064], [-7.482, 16.333, 15.879], [-0.871, 11.349, 15.408], [-2.412, 4.825, 18.022], [-1.304, 8.803, 17.857], [-3.997, 7.384, 17.834], [-0.235, 12.7, 17.783], [-2.688, 11.367, 17.765], [-5.166, 9.93, 17.77], [-7.821, 8.373, 17.816], [-1.684, 15.238, 17.854], [-4.251, 13.735, 17.834], [-6.746, 12.261, 17.836], [-9.225, 10.927, 17.725], [-5.578, 16.267, 17.796], [-8.165, 14.781, 17.868], [0.283, 14.68, 19.773], [-3.308, 9.294, 19.773], [-5.822, 7.857, 19.773], [-2.231, 13.244, 19.773], [-4.745, 11.807, 19.773], [-7.258, 10.371, 19.773], [-9.772, 8.935, 19.773], [-3.667, 15.758, 19.773], [-6.181, 14.321, 19.773], [-8.695, 12.885, 19.773], [-1.872, 6.78, 19.773], [-7.618, 16.835, 19.773], [-0.795, 10.73, 19.773], [-2.41, 4.805, 21.767], [-1.333, 8.755, 21.767], [-3.847, 7.318, 21.767], [-0.256, 12.705, 21.767], [-2.77, 11.269, 21.767], [-5.283, 9.832, 21.767], [-7.797, 8.396, 21.767], [-1.692, 15.219, 21.767], [-4.206, 13.782, 21.767], [-6.72, 12.346, 21.767], [-9.234, 10.91, 21.767], [-5.642, 16.296, 21.767], [-8.156, 14.86, 21.767]]}, "work_of_adhesion_is_capped": "The calculated work to part is larger than the metal's own work of cohesion, so the work of adhesion is the latter. The work to part is the interface's, and a margin of under about 0.1 J/m² doesn't settle which would break first.", "notes_on_the_results": {"known_limit": "The work to part is the strained film's, while the metal's surface energy is the unstrained one. The contact angle, the cap on the work of adhesion and any interface energy therefore mix the two, and may be biased where the strain changes the film's area by over 5%, as it does in this cell. The size of that bias wasn't calculated. ", "warnings": ["The first layer's atoms have moved sideways against one another by 0.7 Å in rms, so that layer has turned or rearranged under the rest of the film, and the results are for that structure. In PET-MAD this placing takes 2.79 J/m² to part, against a median of 2.76 for all 16.", "By PET-MAD's energies of known phases, these two would react, by 0.17 eV an atom. This is their contact before any new phase has grown."]}, "run_times": ["search of a film's placings with PET-MAD, 2 runs (132 atoms): 124 to 163 s each on 16 vCPUs (AMD EPYC).", "r²SCAN+rVV10 relaxation of a slab, 5 runs (52 to 132 atoms): 24 to 912 s each on 16 vCPUs (AMD EPYC, Intel Xeon)."]}